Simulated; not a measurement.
{"formula": "KVOBr4", "space_group": "C2", "property": "Bader charges", "method": {"name": "r²SCAN+rVV10, with Bader's analysis of the density", "program": "our DFT code", "known_error": "In our tests on over 100 crystals, our DFT code's and VASP's mean charges of an element differed by 0.01 e in the median, and by about 0.3 e at most, in perchlorates, where our DFT code's match a calculation with all the electrons."}, "notes": ["A Bader charge is not an oxidation state: in a salt it's usually smaller, and in an alloy it also counts how the atoms share the space.", "Our own script averages the atoms' charges, and gives any maximum of the density on a bond between two like atoms of a non-metal or metalloid to those atoms."], "caution": "The crystal's structure or ground state is in some doubt; see the notes after the results.", "values": {"mean_charges_e": {"K": 0.84, "V": 1.95, "O": -0.78, "Br": -0.5}, "mean_basin_volumes_Å3": {"K": 20.4, "V": 8.3, "O": 14.7, "Br": 34.4}}, "structure": {"cell": {"a": 12.672, "b": 4.078, "c": 7.344, "beta": 107.56}, "sites": [["K", "2a", 0, 0, 0], ["V", "2b", 0, 0.4035, 0.5], ["O", "2b", 0, 0.0161, 0.5], ["Br", "4c", 0.139, 0.5045, 0.3399], ["Br", "4c", 0.1449, 0.5022, 0.8045]], "relaxed_in": "r²SCAN+rVV10", "starting_structure": "a calculated one from the Alexandria database"}, "ground_state": {"method": "r²SCAN+rVV10", "program": "our DFT code", "energy_above_hull_meV_per_atom": 15, "magnetic_order": "none"}, "notes_on_the_results": {"notes": ["The remaining notes are on the crystal's structure and ground state.", "At its size, the gap in r²SCAN+rVV10 is typically 20 to 40% too narrow, by our tests, and can be under half the real one."]}, "run_times": {"this_property": ["Our DFT code, r²SCAN+rVV10 single point with Bader charges (7 atoms, 225 k-points): 48 s on 4 vCPUs (Intel Xeon)."]}}